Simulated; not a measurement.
{"formula": "C6H4ClIO", "space_group": "P2_1/c", "property": "electric field gradients and quadrupole couplings", "method": {"name": "r²SCAN+rVV10", "program": "dft", "known_error": "In our tests on 74 crystals, 83 quadrupole couplings of various elements lay typically 10% from the measured ones, and within 25% four times in five, though small ones can be far off."}, "notes": ["The gradients are for atoms at rest. Vzz is the tensor's principal value of largest size. A coupling is the size of eQVzz/h, for the isotope's tabulated quadrupole moment Q (Stone, IAEA, INDC(NDS)-0833, 2021). A site's number counts its element's sites in the structure's order.", "Spin–orbit coupling is left out, which can move the gradients at and beside I. In our tests it moved some heavy elements' by next to nothing, and Bi's in Bi₂Se₃ by over half.", "Our tests had no ²H. Where water or a CH₃, NH₃ or NH₄ group turns, a measured coupling is an average, and can be far smaller.", "The remaining notes are on the crystal's structure and ground state.", "In a crystal of molecules, the gap in r²SCAN+rVV10 was typically 35 to 45% narrower than by G₀W₀ in our tests."], "caution": "Some of these results are doubtful; see the notes after them.", "structure": {"cell": {"a": 11.104, "b": 4.177, "c": 15.794, "beta": 107.08}, "sites": [["C", "4e", 0.1416, 0.1134, 0.1397], ["C", "4e", 0.1628, 0.5096, 0.7246], ["C", "4e", 0.2298, 0.0605, 0.0942], ["C", "4e", 0.2704, 0.6862, 0.7648], ["C", "4e", 0.339, 0.6134, 0.6344], ["C", "4e", 0.3578, 0.737, 0.7191], ["H", "4e", 0.0207, 0.2183, 0.2469], ["H", "4e", 0.0566, 0.2482, 0.1089], ["H", "4e", 0.286, 0.7199, 0.3311], ["H", "4e", 0.4422, 0.6264, 0.2495], ["O", "4e", 0.0764, 0.0336, 0.2707], ["I", "4e", 0.1889, 0.2403, 0.9653], ["Cl", "4e", 0.454, 0.6785, 0.5825]], "relaxed_in": "r²SCAN+rVV10", "starting_structure": "a measured one from the Crystallography Open Database"}, "values": {"sites": {"C1": {"Vzz_1e21_V_per_m2": 1.83, "asymmetry": 0.22}, "C2": {"Vzz_1e21_V_per_m2": -3.58, "asymmetry": 0.4}, "C3": {"Vzz_1e21_V_per_m2": -2.43, "asymmetry": 0.39}, "C4": {"Vzz_1e21_V_per_m2": 2.31, "asymmetry": 0.15}, "C5": {"Vzz_1e21_V_per_m2": 2.79, "asymmetry": 0.96}, "C6": {"Vzz_1e21_V_per_m2": 2.62, "asymmetry": 0.3}, "H1": {"Vzz_1e21_V_per_m2": 2.95, "asymmetry": 0.16, "isotope": "2H", "quadrupole_coupling_size_MHz": 0.204, "highest_NQR_line_MHz": 0.161}, "H2": {"Vzz_1e21_V_per_m2": 2.82, "asymmetry": 0.1, "isotope": "2H", "quadrupole_coupling_size_MHz": 0.195, "highest_NQR_line_MHz": 0.151}, "H3": {"Vzz_1e21_V_per_m2": 2.84, "asymmetry": 0.07, "isotope": "2H", "quadrupole_coupling_size_MHz": 0.196, "highest_NQR_line_MHz": 0.15}, "H4": {"Vzz_1e21_V_per_m2": 2.88, "asymmetry": 0.06, "isotope": "2H", "quadrupole_coupling_size_MHz": 0.199, "highest_NQR_line_MHz": 0.152}, "O": {"Vzz_1e21_V_per_m2": 14.3, "asymmetry": 0.8, "isotope": "17O", "quadrupole_coupling_size_MHz": 8.88, "highest_NQR_line_MHz": 2.43}, "I": {"Vzz_1e21_V_per_m2": 115, "asymmetry": 0.08, "isotope": "127I", "quadrupole_coupling_size_MHz": 1914, "highest_NQR_line_MHz": 574}, "Cl": {"Vzz_1e21_V_per_m2": 36.2, "asymmetry": 0.12, "Vzz_axis": "towards a neighbouring C", "isotope": "35Cl", "quadrupole_coupling_size_MHz": 71.5, "highest_NQR_line_MHz": 35.8}}}, "ground_state": {"method": "r²SCAN+rVV10", "program": "dft", "energy_above_hull_meV_per_atom": 264, "magnetic_order": "none"}, "notes_on_the_results": {"notes": ["By Löwdin's projections, Cl's p orbital along the axis of Vzz holds 1.26 electrons, and the two across it 1.94 each on average. These counts move charge from anions to cations, so they compare only between sites with like neighbours, and to about 0.03 electron. They can explain a change of tens of percent in a gradient, but no smaller one.", "Where the asymmetry is near 1, Vzz's sign and axis say little.", "The remaining notes are on the crystal's structure and ground state.", "Its volume ends 5% smaller than in the measured structure from which it began. The calculation leaves out thermal and zero-point expansion."]}, "run_times": {"this_property": ["r²SCAN+rVV10 single point with electric field gradients (52 atoms, 60 k-points): 23 s on 16 vCPUs (Intel Xeon).", "r²SCAN+rVV10 single point (52 atoms, 60 k-points): 36 s on 16 vCPUs (Intel Xeon).", "Together these used 16 vCPU-minutes."]}}